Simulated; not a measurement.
{"formula": "Y3Ni2Al9", "space_group": "Immm", "property": "optical response and colour of a metal", "method": {"name": "r²SCAN", "program": "dft", "known_error": "In our tests on 21 metals, its reflectance near 633 nm missed the measured one by 4 percentage points in the median, but by 19 to 28 in copper, TiN and AuAl₂, and in an earlier test by 38 in VN."}, "notes": ["The spectrum is that of independent particles, without local fields or spin–orbit coupling. The free electrons' damping isn't calculated, but taken as 0.1 eV. The transitions between bands are smeared by 0.1 eV, and their lifetimes, which would smooth peaks and dips, are left out.", "A reflectance is a flat surface's at normal incidence, and the colour is that of its mirror reflection in daylight. They and ε are means over polarisations. The film is free-standing and has that mean ε, and the sunlight is AM1.5G. The sphere is far smaller than the wavelength, and a value for a range is a mean over photon energy.", "The lowest plasmon is taken as the first energy at which ε₁ rises through zero with an ε₂ under 2, or under 5 if that zero is sharp. The strongest peak of energy loss can lie far higher. Over 8 eV ε₁ often grazes zero, so the plasmon can be many eV wide, and another zero could have counted. Its energy hasn't been tested against measurement."], "structure": {"cell": {"a": 4.201, "b": 9.894, "c": 12.108}, "sites": [["Y", "2a", 0, 0, 0], ["Y", "4i", 0, 0, 0.3127], ["Ni", "4h", 0, 0.2118, 0.5], ["Al", "2d", 0.5, 0, 0.5], ["Al", "8l", 0, 0.2815, 0.1198], ["Al", "8l", 0, 0.3646, 0.3422]], "relaxed_in": "r²SCAN", "starting_structure": "a calculated one from the Alexandria database"}, "values": {"unscreened_plasma_energy_of_free_electrons_eV": 3.76, "least_unscreened_plasma_energy_over_polarisations_eV": 2.6, "polarisation_of_plasmon_and_onset": "along a", "lowest_plasmon_eV": 15.08, "interband_onset_eV": null, "reflectance_percent": {"450 nm": 52, "550 nm": 54, "633 nm": 54, "650 nm": 54}, "permittivity_at_633_nm": {"ε1": 2.9, "ε2": 23}, "interband_ε2": {"0.5 eV": 34, "0.75 eV": 30, "1 eV": 29, "1.25 eV": 27, "1.5 eV": 30, "2 eV": 23, "3 eV": 18, "5 eV": 8.8}, "colour_CIELAB": {"L*": 78, "a*": -1, "b*": 2, "C*": 2}, "sunlight_absorbed_by_an_opaque_piece_percent": 43, "daylight_through_a_10_nm_film_percent": 20, "width_of_hyperbolic_range_eV": 0.0, "absorption_of_a_small_sphere_in_water_um2_per_um3": {"400 to 700 nm": 13, "700 to 1350 nm": 4.7}, "mean_interband_ε2_from_800_to_2500_nm": 29}, "ground_state": {"method": "r²SCAN", "program": "dft", "energy_above_hull_meV_per_atom": 53, "magnetic_order": "none"}, "notes_on_the_results": {"notes": ["The free electrons' plasma energy is 3.76 eV (4.2 along a, 4.2 along b and 2.6 along c). The plasmon is given for light polarised along a, where the crystal conducts best. That polarisation's ε₁ first rises through zero at 1.07 eV, but with an ε₂ of 21 that is too damped to count as a plasmon. The lowest zero that is sharp, or has little loss, is the plasmon at 15.08 eV.", "For light polarised along a, the ε₂ of the transitions between bands is already over 1 at 0.3 eV, the lowest energy that is looked at, so no onset is given. A clear window, in which it stays under 1 just above the plasmon, is looked for only where the plasmon lies under 5 eV.", "At 633 nm, by axis, ε is 5.8 + 19i along a, −0.24 + 20i along b and 3.2 + 28i along c. Depending on the polarisation, it reflects 49% along a, 54% along b and 58% along c, a contrast of 8 points by the unrounded values.", "The absorption of a small sphere of it in water has no strong, clear peak between 0.5 and 5 eV, but rises to 59 μm² per μm³ by 5 eV. The sphere's plasmon needs ε₁ near −3.5 and a small ε₂.", "From 1.49 eV to 2.97 eV, ε₁ is negative for one polarisation and positive for another, and that is the widest of several such stretches. But to count as hyperbolic it has to be larger in size than ε₂ in both, and no such range is 0.05 eV wide. Within that stretch it comes nearest at 1.68 eV, where ε is 4.1 + 22i along a, −3.7 + 25i along b and 4.4 + 31i along c."]}, "run_times": {"this_property": ["r²SCAN single point with independent-particle optics (14 atoms, 288 k-points, 144-point k-mesh for the optics, 149 bands, k·p interpolation between the k-points): 95 s on 4 vCPUs (AMD EPYC)."]}}